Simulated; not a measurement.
{"formula": "Au2Ga3Al", "space_group": "P-4m2", "property": "Bader charges", "method": {"name": "r²SCAN, with Bader's analysis of the density", "program": "our DFT code", "known_error": "In our tests on over 100 crystals, our DFT code's and VASP's mean charges of an element differed by 0.01 e in the median, and by about 0.3 e at most, in perchlorates, where our DFT code's match a calculation with all the electrons."}, "notes": ["Sites are numbered by element in the order of the structure's list, and are given only where an element's atoms differ by 0.05 e or more.", "A Bader charge is not an oxidation state: in a salt it's usually smaller, and in an alloy it also counts how the atoms share the space.", "Our own script averages the atoms' charges, and gives any maximum of the density on a bond between two like atoms of a non-metal or metalloid to those atoms.", "Electrons between the atoms, as in an electride, count as an atom's unless the density has a maximum there.", "The values leave out spin–orbit coupling."], "structure": {"cell": {"a": 4.295, "c": 6.038}, "sites": [["Au", "2g", 0, 0.5, 0.2567], ["Ga", "1a", 0, 0, 0], ["Ga", "1b", 0.5, 0.5, 0], ["Ga", "1c", 0.5, 0.5, 0.5], ["Al", "1d", 0, 0, 0.5]], "relaxed_in": "r²SCAN", "starting_structure": "a calculated one from the Open Quantum Materials Database"}, "values": {"mean_charges_e": {"Au": -1.74, "Ga": 0.54, "Al": 1.87}, "charges_of_unlike_sites_e": {"Ga1": 0.49, "Ga2": 0.56, "Ga3": 0.56}, "mean_basin_volumes_Å3": {"Au": 27.6, "Ga": 16.0, "Al": 8.2}}, "ground_state": {"method": "r²SCAN", "program": "our DFT code", "energy_above_hull_meV_per_atom": 4, "magnetic_order": "none"}, "run_times": {"this_property": ["Our DFT code, r²SCAN single point with Bader charges (6 atoms, 768 k-points): 19 s on 4 vCPUs (AMD EPYC)."]}}